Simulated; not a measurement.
{"formula": "La2Ni3CuGe4", "space_group": "P-4m2", "property": "orbital make-up of the electronic states", "method": {"name": "r²SCAN, with Löwdin's projections of the states", "program": "our DFT code", "known_error": "In our tests on 61 crystals, our DFT code and VASP agreed within 0.05 eV on a centre and 1 point on a share nine times in ten, but another choice of orbitals often changes a share by 10 to 60% of itself, and typically moves a centre by 0.1 eV, or by 0.3 for an early metal's d and 0.7 for a metal's p."}, "notes": ["Our DFT code projects the states on free atoms' orbitals, made orthogonal by Löwdin's method, and our own script averages over energy, so counts and shares are approximate.", "A shell's centre is the mean energy of the middle 80% of its filled states, over all its element's atoms, and its marks are the means around their 10% and 90% points. Its count includes its share of the bonds, so a formally empty shell has one too.", "Energies are from the Fermi level, and states are counted down to −12 eV, or −17 for La 5d, Ge 4s and Ge 4p. A shell may have gaps between its marks, so its centre is a mean and needn't be a level. Weight in a distant band can pull a mark far out, and the centre too.", "Densities of states are of both spins, and are converged to about 5%, except beside narrow peaks and in dips. Those at the Fermi level are averaged over about 0.1 eV, so beside a steep edge they take in its tail.", "The rest of the states lies in shells that aren't named, such as most elements' outer s, or in no orbital, as between the atoms. Most metals' empty p shells aren't projected on, so their neighbours' counts and shares take in part of that weight.", "The d shell of La is wide enough to take in part of the neighbours' states, so its weight in the filled states and at the Fermi level can be too high.", "The f shell of La is empty in the free atom, so its count is mixed in from other states, and its weight in the filled states and at the Fermi level depends much on the projection."], "structure": {"cell": {"a": 4.208, "c": 9.763}, "sites": [["La", "2g", 0, 0.5, 0.2497], ["Ni", "1a", 0, 0, 0], ["Ni", "2g", 0, 0.5, 0.6195], ["Cu", "1b", 0.5, 0.5, 0], ["Ge", "1c", 0.5, 0.5, 0.5], ["Ge", "1d", 0, 0, 0.5], ["Ge", "2g", 0, 0.5, 0.8694]], "relaxed_in": "r²SCAN", "starting_structure": "a calculated one from the Alexandria database"}, "values": {"filled_shells": {"La 5d": {"electrons_per_atom": 2.3, "centre_eV": -2.77, "lower_mark_eV": -8.4, "upper_mark_eV": -0.4}, "La 4f": {"electrons_per_atom": 0.2, "centre_eV": -1.85, "lower_mark_eV": -5.3, "upper_mark_eV": -0.2}, "Ni 3d": {"electrons_per_atom": 8.9, "centre_eV": -1.95, "lower_mark_eV": -3.3, "upper_mark_eV": -0.9}, "Cu 3d": {"electrons_per_atom": 9.7, "centre_eV": -3.33, "lower_mark_eV": -4.1, "upper_mark_eV": -2.2}, "Ge 4s": {"electrons_per_atom": 1.4, "centre_eV": -8.8, "lower_mark_eV": -10.6, "upper_mark_eV": -4.3}, "Ge 4p": {"electrons_per_atom": 3.0, "centre_eV": -3.09, "lower_mark_eV": -6.8, "upper_mark_eV": -0.7}}, "states_at_the_fermi_level_per_eV_per_atom": 0.48, "mean_states_per_eV_per_atom_in_ranges_from_the_fermi_level": {"−1.5 to 0 eV": 0.83, "−0.3 to 0 eV": 0.57, "0 to 0.3 eV": 0.45, "0 to 1.5 eV": 0.35}, "shares_at_the_fermi_level_percent": {"Ni 3d": 33, "Ge 4p": 28, "La 5d": 23, "La 4f": 4, "Ge 4s": 3, "Cu 3d": 3, "the rest": 6}, "states_at_the_fermi_level_per_eV_per_atom_of_its_element": {"La 5d": 0.56, "La 4f": 0.084, "Ni 3d": 0.53, "Cu 3d": 0.13, "Ge 4s": 0.041, "Ge 4p": 0.33}}, "ground_state": {"method": "r²SCAN", "program": "our DFT code", "energy_above_hull_meV_per_atom": 5, "magnetic_order": "none"}, "notes_on_the_results": {"notes": ["Within 1.5 eV of the Fermi level the density of states, per eV and atom and averaged over about 0.1 eV, is highest (1.28) at the lower end of that range. Within 1.5 eV of the Fermi level it is lowest (0.19) at +1.20 eV."]}, "run_times": {"this_property": ["Our DFT code, r²SCAN single point with density of states (10 atoms, 324 k-points, 1,792-point k-mesh for the density of states): 37 s on 16 vCPUs (AMD EPYC)."]}}